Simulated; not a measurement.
{"property": "capture of carriers at a defect's level", "host": "bixbyite In₂O₃", "formula": "In2O3", "space_group": "Ia-3", "defect": "an interstitial O", "symbol": "O_i", "level": "(+1/0)", "series": ["Capture at the levels of O_i in bixbyite In₂O₃", "Capture at the (+1/0) level of O_i in bixbyite In₂O₃, alone and with a neighbouring defect", "Capture at the (+1/0) level of interstitials in bixbyite In₂O₃", "Capture at the (+1/0) level of interstitial O, in several hosts"], "method": "Every value is calculated by DFT, and not measured, in our plane-wave PAW DFT code. Each is under its method's name: the screened hybrid HSE06; DD-r²SCAN, which is r²SCAN with a share of 1/ε∞ = 0.232 of unscreened exact exchange; the middle-range hybrid HISS; or plain r²SCAN, whose gap is too narrow. The cell has 160 sites, on r²SCAN's lattice, with one mean-value k-point and smooth cutoffs centred on 510 eV (HSE06 and HISS) and 540 eV (DD-r²SCAN and r²SCAN). Each charge's start came from a search of many sites, shapes and spins in r²SCAN and HSE06, on an earlier build. HSE06 relaxed those starts. To find two states that a downhill path joins, one charge's structure is then given the other charge and relaxed. Each method relaxed both states at those spins, and followed each along the line through the minima, with closed shells kept unpolarised. Lower electronic states were searched for at both minima's structures, and not at the other points. The points take a looser SCF tolerance than the default, which moved a test's energy by under 0.2 meV. Where the carrier leaves its orbital on the defect, the difference of the two curves is extended as a straight line. Levels have Kumagai and Oba's correction (Phys. Rev. B 89, 195205), and count from that method's own band edges. The ions beyond the cell are added, as a second vibration that a point charge displaces, to the relaxation energies, Huang–Rhys factors, light, barriers and cross-sections. Cross-sections follow Alkauskas, Yan and Van de Walle (Phys. Rev. B 90, 075202), on each method's anharmonic curves. All take HSE06's electron–phonon coupling with the bands within 26 meV of the edge, uncorrected for the cell's charge, and a point charge's Sommerfeld factor at HSE06's harmonic mean mass. That analysis is by our own code. There is no spin–orbit coupling, dispersion term, vibrational entropy or narrowing of the gap by vibrations.", "lab_check": {"result": "This kind missed most of the marks that were set before it was compared with measurements. Only its levels passed. The figures are HSE06's, mostly for Si, Ge and GaN, and no gate oxide or silicon nitride was checked.", "levels": "Passed in HSE06 and DD-r²SCAN, and missed in the other two. 55 of 57 were found, and missed by 0.13 eV on average (10% of the gap), and by up to 0.67. DD-r²SCAN's missed by 0.13, HISS's by 0.18 and r²SCAN's by 0.28. Differences within a host missed by 0.14 eV, which is 90% of their mean size, though those over 0.2 eV had the right sign in 93% of pairs. The only three in oxides (Ga₂O₃ and ZnO) were all about 0.4 eV too shallow (34 to 71% of their depth). HSE06's gaps of GaN and AlN are 8% too narrow, and the other hybrids' 5 to 16% too wide. Oxides' gaps may be further off.", "relaxation_energies": "Missed. 20 were too large by 0.17 eV on average (53% of the measured mean), as an offset and not a factor, and the other hybrids' were larger still. In GaN about 0.07 eV of that comes from how the measured ones are defined. Changes within a host were good to 28%, and those over 0.1 eV had the right sign in 96% of pairs. Ten phonon energies were 37% too low, largely as they leave out the ions beyond the cell.", "light": "Missed. All 16 energies were too low, by 0.45 eV on average (17%; DD-r²SCAN's missed by 12% and HISS's by 11%) and by up to 1.3 in ZnO, though changes over 0.2 eV within a host all had the right sign. Ten widths in GaN were within 11% on average, but their order was unreliable.", "cross_sections": "Missed badly. 30 of 44 got a value. The 16 that release under three times their relaxation energy were off by a median factor of 10, and by up to 10⁵. The other 14 were off by a median factor of about 6,000, and by up to 10¹⁰ or more, nearly all too low, as were all 7 at attractive centres.", "barriers": "Missed. The cross-sections' own had a value for only 11, which missed by 0.02 eV on average, or as much as their size. Of the 16 classical barriers on the curves, 8 were under 0.1 eV, and the rest were 0.12 to 2.3 eV. So a high barrier or a small cross-section here doesn't show that the real capture is slow."}, "known_error": "A random sample, of 69 levels of 25 defects, was repeated in HSE06 in a cell about twice as large, at one k-point. In gaps over 2 eV the levels moved by 0.3% of the gap on average, the relaxation energies by 1.5% of their mean and the barriers by 5% of theirs. In narrower gaps those were 1.3%, 7% and 27%, the last mostly in a few cases. Cross-sections typically moved under twofold, but at worst by over 10⁵ (in Ge). By the later, fuller set of those repeats, about one in nine distances between the minima, and one in seven Huang–Rhys factors, moved by 10% or more. Searching 26 crossings in all coordinates changed their barriers by about 20% of their mean, and lowered 5 by over 0.1 eV. In a small cell, VASP's HSE06 repeated 172 sums of the two relaxation energies to 0.3% of their mean in the wider gaps, and to 0.5% in the narrower. In one more it ended in another electronic state, and was 55% higher. A barrier that rests on an extended curve is rough. Searching 61 defects again, with three times the random moves, found a lower state at 7 of their 183 stable charges (4%).", "definitions": "Q is the mass-weighted distance along the straight line from the higher charge's minimum (x = 0) to the lower's (x = 1). A charge's relaxation energy is its energy at the other's structure above its own minimum. Its phonon energy is from the cell's curvature along Q about that minimum, and its Huang–Rhys factor counts the phonons in its relaxation. A barrier on the curves is the least classical energy at which the two states meet, with the carrier at its band's edge. Tunnelling or a crossing off the line can make a real activation energy far lower, and a repulsive centre's field adds to it. Marcus's is (released − λ)²/4λ, for the mean relaxation energy λ, where the two are within twofold. A capture is inverted if it releases more than the final charge's relaxation energy. Light's energies are vertical ones, between the level and that band's edge. They're given where they lie in the gap and both charges keep the carrier on the defect, and don't show that it glows. A width is at half height, for a Gaussian. It takes one vibration along the line for all those in the cell, and so is narrower than they would give wherever soft and stiff ones both take part. A cross-section is for direct capture by many phonons alone, into one final structure, and is the coefficient over √(3kT/m), with the density-of-states mass. It leaves out capture through excited or hydrogen-like states, other vibrations, Auger capture and light, so a real one can be far larger. The carrier is taken to be in its band, though many oxides trap holes by themselves. A host's atom between the sites, with an empty site beside it, has sometimes just swung aside by about 1 Å, with its bonds whole. A small v is a vacancy.", "notes_with_values_in_HSE06_unless_they_name_another_method": ["In this host HSE06 traps a hole with no defect, about 0.12 eV from its band's edge. So a defect binds one only by as much as its level is deeper than that."], "band_gap_eV": {"HSE06": 2.6, "DD-r²SCAN": 3.52, "HISS": 3.55, "r²SCAN": 1.67}, "level_above_valence_band_eV": {"HSE06": 1.03, "DD-r²SCAN": 1.46, "HISS": 1.45, "r²SCAN": 0.32}, "distance_between_the_minima_u½Å": {"HSE06": 2.94, "DD-r²SCAN": 2.92, "HISS": 3.03, "r²SCAN": 2.46}, "longest_move_of_an_atom_Å": {"HSE06": 0.27, "DD-r²SCAN": 0.26, "HISS": 0.31, "r²SCAN": 0.18}, "part_of_each_relaxation_energy_from_ions_beyond_the_cell_eV": 0.22, "states": [{"charge": 1, "net_spin_μB": 1, "structure_in_HSE06": "One O lies 0.94 Å from a 4-fold site of O, with 1 O at 1.31 Å and 2 In at 2.18 to 2.31 Å. Of the host's other atoms, these have drawn apart: In–O from 2.21 to 3.04 Å.", "relaxation_is_a_rough_one_from_an_extended_curve_in": "HSE06 and r²SCAN", "relaxation_energy_eV": {"HSE06": 1.19, "DD-r²SCAN": 1.25, "HISS": 1.41, "r²SCAN": 0.77}, "phonon_energy_meV": {"HSE06": 32, "DD-r²SCAN": 34, "HISS": 33, "r²SCAN": 29}, "Huang_Rhys_factor": {"HSE06": 33.0, "DD-r²SCAN": 33.0, "HISS": 39.0, "r²SCAN": 22.0}}, {"charge": 0, "net_spin_μB": 0, "structure_in_HSE06": "One O lies between the sites, with 1 O at 1.46 Å and 2 In at 2.08 to 2.16 Å. Of the host's other atoms, these have drawn apart: In–O from 2.21 to 2.95 Å.", "relaxation_energy_eV": {"HSE06": 1.53, "DD-r²SCAN": 1.58, "HISS": 1.69, "r²SCAN": 1.11}, "phonon_energy_meV": {"HSE06": 38, "DD-r²SCAN": 39, "HISS": 40, "r²SCAN": 35}, "Huang_Rhys_factor": {"HSE06": 38.0, "DD-r²SCAN": 39.0, "HISS": 40.0, "r²SCAN": 29.0}}], "electron_capture": {"reaction": "O_i(+1) + e⁻ → O_i(0)", "centre": "attractive", "energy_released_eV": {"HSE06": 1.57, "DD-r²SCAN": 2.06, "HISS": 2.1, "r²SCAN": 1.35}, "barrier_on_the_curves_eV": {"HSE06": 0.0, "DD-r²SCAN": 0.03, "HISS": 0.02, "r²SCAN": 0.01}, "Marcus's_barrier_eV": {"HSE06": 0.01, "DD-r²SCAN": 0.07, "HISS": 0.05, "r²SCAN": 0.04}, "emitted_light_eV": {"DD-r²SCAN": 0.48, "HISS": 0.41, "r²SCAN": 0.24}, "absorbed_light_that_frees_the_carrier_eV": {"DD-r²SCAN": 3.31, "HISS": 3.52}, "no_cross_section": "No usable electron–phonon coupling was obtained."}, "hole_capture": {"reaction": "O_i(0) + h⁺ → O_i(+1)", "centre": "neutral", "energy_released_eV": {"HSE06": 1.03, "DD-r²SCAN": 1.46, "HISS": 1.45, "r²SCAN": 0.32}, "barrier_rests_on_an_extended_curve_in": "HSE06, DD-r²SCAN and r²SCAN", "barrier_on_the_curves_eV": {"HSE06": 0.01, "DD-r²SCAN": 0.02, "HISS": 0.0, "r²SCAN": 0.07}, "Marcus's_barrier_eV": {"HSE06": 0.02, "DD-r²SCAN": 0.0, "HISS": 0.0, "r²SCAN": 0.1}, "emitted_light_eV": {"DD-r²SCAN": 0.21}, "absorbed_light_that_frees_the_carrier_eV": {"HSE06": 2.56, "DD-r²SCAN": 3.04, "HISS": 3.13, "r²SCAN": 1.43}, "doubts_on_the_cross_section": "A value over 8.5e-15 cm² passes what s-wave scattering allows at 300 K, so it only shows that the capture is very fast.", "direct_multiphonon_cross_section_at_300_K_cm²": {"HSE06": 6.1e-15, "DD-r²SCAN": 6.2e-15, "HISS": 8.7e-15, "r²SCAN": 3.8e-16}, "its_range_among_the_hybrids_in_decades": 0.2, "in_HSE06": {"coupling_eV_per_u½Å": 0.012, "coupling_taken_at": "O_i(+1)", "Sommerfeld_factor_at_300_K": 1.0, "coefficient_at_300_K_cm³_per_s": 3.2e-08, "cross_section_cm²": {"150 K": 9.6e-15, "450 K": 4.5e-15}, "its_activation_energy_near_300_K_eV": -0.02}}, "agreement_between_methods": {"the_level_lies": {"in the gap's lower half": "HSE06, DD-r²SCAN, HISS and r²SCAN"}, "the_lower_barrier_on_the_curves_is": {"neither, within 0.05 eV or both too high": "HSE06, DD-r²SCAN and HISS", "the electron's": "r²SCAN"}, "the_electron's_capture_is": {"inverted": "HSE06, DD-r²SCAN, HISS and r²SCAN"}, "the_hole's_capture_is": {"not inverted": "HSE06 and r²SCAN", "inverted": "DD-r²SCAN and HISS"}, "range_of_λ_among_the_hybrids_as_percent_of_its_mean": 13}, "atoms_in_HSE06": {"orbital_that_takes_the_carrier": "By Löwdin's projections at x = 0.5 and one k-point, which can make like atoms differ, it has 51% on O1 (mostly p) and 30% on O2 (mostly p), and 1% on the half of the atoms that is furthest from the defect.", "bonds_and_near_distances_that_change_most_Å_from_+1_to_0": ["In3–O2 2.562 → 2.206", "O1–In2 2.314 → 2.159", "O1–O2 1.308 → 1.455", "O1–In1 2.177 → 2.084", "In4–O2 2.207 → 2.130", "O6–In5 2.180 → 2.123"], "columns": "atom | place at x = 0, in Å from the defect's middle | move to x = 1, in Å | moments at x = 0 and 1, in μB | Bader charges likewise", "nearest_atoms": ["O1 | 0.00 0.00 0.00 | 0.06 -0.06 -0.09 | 0.52 0.00 | -0.36 -0.70", "O2 | -0.80 1.03 -0.13 | 0.16 0.18 -0.12 | 0.38 0.00 | -0.46 -0.75", "In1 | 1.53 0.02 1.54 | -0.07 0.01 -0.09 | 0.01 0.00 | 1.97 1.98", "In2 | -1.36 -0.35 -1.84 | 0.06 0.03 0.10 | 0.01 0.00 | 2.00 2.02", "O3 | -2.23 -1.34 -0.13 | -0.05 -0.01 0.03 | 0.01 0.00 | -1.30 -1.30", "O4 | 2.39 1.34 -0.07 | 0.07 0.03 -0.01 | 0.01 0.00 | -1.30 -1.31", "O5 | 0.21 -1.44 2.33 | 0.01 -0.01 0.03 | 0.01 0.00 | -1.30 -1.31", "In3 | 1.02 2.40 -1.30 | -0.06 -0.06 0.03 | 0.01 0.00 | 1.96 1.98", "In4 | -1.24 2.48 1.47 | -0.01 -0.06 -0.08 | 0.01 0.00 | 1.98 1.98", "O6 | 0.20 3.61 0.32 | -0.01 0.08 0.02 | 0.01 0.00 | -1.30 -1.31", "In5 | 1.31 5.21 1.29 | -0.01 0.01 0.01 | 0.00 0.00 | 1.97 1.97"]}, "curves_in_HSE06": {"columns": "x | Q in u½Å | the cell's energy in eV above its own minimum, of O_i(+1) | of O_i(0). Brackets mark a point that the curve leaves out, as one charge's electrons are changing their state there or before it, and a dash one that wasn't obtained.", "points": ["-1.58 | -4.66 | 2.571 | –", "-1.14 | -3.36 | 1.385 | (4.411)", "-0.74 | -2.18 | 0.596 | (3.346)", "-0.36 | -1.07 | 0.145 | 2.308", "0.00 | 0.00 | 0.000 | 1.307", "0.25 | 0.74 | 0.066 | 0.755", "0.50 | 1.47 | 0.259 | 0.346", "0.75 | 2.21 | 0.554 | 0.089", "1.00 | 2.94 | (0.897) | 0.000", "1.32 | 3.87 | (1.268) | 0.156", "1.61 | 4.75 | – | 0.624", "1.90 | 5.58 | – | 1.432", "2.17 | 6.39 | – | 2.644"]}, "host_crystal": {"primitive_cell_Å": ["5.0785 5.0785 5.0785", "5.0785 -5.0785 -5.0785", "-5.0785 5.0785 -5.0785"], "supercell_matrix": [[-1, 1, 0], [-1, -1, -2], [-1, -2, -1]], "nearest_image_Å": 14.4, "means_over_directions_in_r²SCAN": {"optical_permittivity": 4.31, "static_permittivity": 10.5, "mean_longitudinal_optical_phonon_meV": 70}, "masses_of_one_band_and_valley_in_HSE06": {"electron": {"density_of_states": 0.22, "harmonic_mean": 0.22}, "hole": {"density_of_states": 5.0, "harmonic_mean": 4.4}}}, "run_times": ["HSE06 relaxation and search for lower electronic states in our DFT code, 3 runs (161 atoms): 24 to 28 s each on one H200.", "HSE06 in our DFT code: both charges' relaxations, the points of both curves, and the searches for lower electronic states (161 atoms): 200 s on one H200.", "HSE06 relaxation of the perfect supercell, and band edges in the primitive cell, in our DFT code (160 atoms): 18 s on one H200.", "HSE06 electron–phonon couplings with the band edges in our DFT code (161 atoms): 238 s on one H200.", "DD-r²SCAN in our DFT code: both charges' relaxations, the points of both curves, and the searches for lower electronic states (161 atoms): 245 s on one H200.", "DD-r²SCAN relaxation of the perfect supercell, and band edges in the primitive cell, in our DFT code (160 atoms): 17 s on one H100.", "HISS in our DFT code: both charges' relaxations, the points of both curves, and the searches for lower electronic states (161 atoms): 241 s on one H200.", "HISS relaxation of the perfect supercell, and band edges in the primitive cell, in our DFT code (160 atoms): 38 s on one H200.", "r²SCAN in our DFT code: both charges' relaxations, the points of both curves, and the searches for lower electronic states (161 atoms): 1,920 s on 32 vCPUs (Intel Xeon).", "r²SCAN relaxation of the perfect supercell, and band edges in the primitive cell, in our DFT code (160 atoms): 28 s on 32 vCPUs (AMD EPYC)."]}